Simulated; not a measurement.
{"formula": "Ta2V2C3", "space_group": "C2/m", "property": "phonon spectrum", "method": {"name": "harmonic phonons by finite displacements in r²SCAN", "program": "The DFT code for the forces and phonopy 4.13 for the interpolation, with our own scripts for the force constants and sums", "known_error": "In our tests on crystals that r²SCAN makes metals without moments, the entropy at 298 K was typically 2% from the measured one and at worst 13% too low (13 crystals), the highest optical frequency at Γ, without any longitudinal shift, typically 4% and at worst 14% (14), and the zone's boundary wasn't tested."}, "notes": ["The force constants are from frozen waves at 14 distinct wavevectors, on a superlattice that is at least 12 Å across.", "The electrons are smeared by 0.15 eV, which weakens any anomaly that comes from the Fermi surface.", "The sums over the modes are given whether or not the crystal survives to each temperature, and leave out anharmonicity, thermal expansion and the electrons' part.", "The k-points can move a metal's low modes far: in our tests a denser mesh raised one by half in one metal, and made a large imaginary one real in another.", "An instability that the Fermi surface causes between the calculated wavevectors could be missed, as could a weak one to a uniform strain.", "The Debye temperature is that of a Debye spectrum with the same mean frequency, and can lie far from the usual one, which rests on the sound waves.", "The dispersion's lines are in the reciprocal axes of the conventional cell, and run from Γ up to the wave that doubles the primitive cell. A point with * is interpolated, which is least sure for the lowest branches, and can make a real mode imaginary.", "Wavevectors q are in the reciprocal axes of the conventional cell.", "The values leave out spin–orbit coupling."], "values": {"has_imaginary_modes": false, "highest_frequency_cm-1": 743, "optical_frequencies_at_gamma_cm-1": [138, 138, 173, 205, 223, 261, 274, 291, 357, 610, 619, 633, 639, 652, 668, 690, 711, 732], "frequencies_at_zone_boundary_cm-1": {"q = (1, 0, 0)": [60, 107, 125, 129, 135, 165, 211, 224, 258, 261, 308, 316, 606, 611, 639, 640, 643, 659, 697, 698, 722], "q = (0, 0, 1/2)": [74, 91, 118, 137, 143, 158, 191, 240, 253, 254, 297, 315, 605, 611, 630, 634, 642, 663, 684, 715, 724], "q = (1, 0, 1/2)": [94, 117, 123, 130, 145, 163, 189, 207, 264, 276, 280, 351, 608, 612, 619, 638, 640, 658, 673, 695, 743], "q = (1/2, 1/2, 0)": [120, 138, 147, 161, 188, 197, 253, 260, 284, 292, 309, 340, 593, 619, 627, 653, 660, 674, 708, 715, 732], "q = (1/2, 1/2, 1/2)": [130, 139, 144, 162, 182, 191, 234, 266, 281, 303, 322, 341, 594, 619, 624, 652, 669, 690, 696, 712, 727]}, "dispersion_cm-1": {"(ζ, 0, 0)": {"ζ = 0": [0, 0, 0, 138, 138, 173, 205, 223, 261, 274, 291, 357, 610, 619, 633, 639, 652, 668, 690, 711, 732], "ζ = 1/4*": [24, 37, 54, 137, 137, 172, 206, 223, 262, 272, 291, 354, 608, 617, 635, 640, 650, 667, 690, 712, 728], "ζ = 1/2": [43, 70, 100, 133, 135, 167, 208, 223, 263, 268, 292, 343, 606, 614, 640, 640, 647, 662, 691, 716, 718], "ζ = 3/4*": [56, 96, 124, 129, 137, 163, 210, 223, 261, 263, 299, 328, 605, 612, 638, 642, 645, 659, 693, 706, 720], "ζ = 1": [60, 107, 125, 129, 135, 165, 211, 224, 258, 261, 308, 316, 606, 611, 639, 640, 643, 659, 697, 698, 722]}, "(0, ζ, 0)": {"ζ = 0": [0, 0, 0, 138, 138, 173, 205, 223, 261, 274, 291, 357, 610, 619, 633, 639, 652, 668, 690, 711, 732], "ζ = 1/4*": [97, 104, 124, 155, 160, 164, 234, 238, 267, 277, 301, 354, 603, 627, 640, 649, 660, 671, 674, 715, 729], "ζ = 1/2": [119, 141, 147, 158, 190, 196, 257, 258, 278, 293, 314, 337, 594, 619, 627, 649, 669, 684, 695, 716, 734], "ζ = 3/4*": [92, 136, 138, 142, 164, 169, 227, 236, 269, 293, 312, 317, 593, 625, 627, 649, 652, 685, 699, 706, 722], "ζ = 1": [60, 107, 125, 129, 135, 165, 211, 224, 258, 261, 308, 316, 606, 611, 639, 640, 643, 659, 697, 698, 722]}, "(0, 0, ζ)": {"ζ = 0": [0, 0, 0, 138, 138, 173, 205, 223, 261, 274, 291, 357, 610, 619, 633, 639, 652, 668, 690, 711, 732], "ζ = 1/8*": [26, 34, 49, 138, 141, 170, 204, 225, 258, 271, 290, 353, 609, 616, 636, 638, 651, 667, 691, 706, 734], "ζ = 1/4*": [50, 63, 87, 138, 146, 162, 199, 232, 252, 264, 289, 341, 608, 612, 634, 637, 648, 665, 693, 700, 735], "ζ = 3/8*": [67, 83, 110, 137, 145, 158, 194, 239, 251, 257, 291, 325, 606, 611, 631, 635, 644, 663, 687, 707, 730], "ζ = 1/2": [74, 91, 118, 137, 143, 158, 191, 240, 253, 254, 297, 315, 605, 611, 630, 634, 642, 663, 684, 715, 724]}}, "density_of_states": {"bin_width_cm-1": 40, "percent_of_modes": [0, 1, 5, 14, 8, 6, 10, 8, 5, 0, 0, 0, 0, 0, 2, 13, 12, 11, 4]}, "mean_frequency_cm-1": 402, "mean_frequency_by_element_cm-1": {"Ta": 152, "V": 290, "C": 643}, "debye_temperature_of_the_mean_frequency_K": 771, "widest_gap_cm-1": 234, "branch_groups": [{"branches": 12, "range_cm-1": [0, 357], "kinetic_energy_percent": {"Ta": 50, "V": 47}}, {"branches": 9, "range_cm-1": [591, 743], "kinetic_energy_percent": {"C": 96}}], "zero_point_energy_meV_per_atom": 74.8, "vibrational_free_energy_meV_per_atom": {"50 K": 75, "100 K": 73, "200 K": 65, "298 K": 50, "600 K": -30, "1000 K": -191}, "vibrational_entropy_J_per_K_mol_atoms": {"50 K": 0.9, "100 K": 4.3, "200 K": 11.6, "298 K": 17.9, "600 K": 32.3, "1000 K": 44.3}, "isochoric_heat_capacity_J_per_K_mol_atoms": {"50 K": 2.5, "100 K": 7.5, "200 K": 13.9, "298 K": 17.9, "600 K": 22.6, "1000 K": 24.1}, "isochoric_specific_heat_at_298_K_J_per_g_K": 0.25, "mean_on_site_force_constant_N_per_m": {"Ta": 289, "V": 284, "C": 299}, "rms_displacement_along_one_axis_at_298_K_Å": {"Ta": 0.05, "V": 0.053, "C": 0.058}, "rms_displacement_along_one_axis_at_0_K_Å": {"Ta": 0.026, "V": 0.036, "C": 0.049}, "rms_displacement_by_axis_at_298_K_Å": {"Ta": {"a": 0.049, "b": 0.046, "c": 0.053}, "V": {"a": 0.056, "b": 0.053, "c": 0.052}, "C": {"a": 0.058, "b": 0.056, "c": 0.059}}}, "structure": {"cell": {"a": 10.317, "b": 3.064, "c": 5.201, "beta": 106.11}, "sites": [["Ta", "4i", 0.3832, 0, 0.1426], ["V", "4i", 0.1466, 0, 0.3519], ["C", "2a", 0, 0, 0], ["C", "4i", 0.2475, 0, 0.7471]], "relaxed_in": "r²SCAN", "starting_structure": "a calculated one from the Alexandria database"}, "ground_state": {"method": "r²SCAN", "program": "dft", "energy_above_hull_meV_per_atom": 2, "magnetic_order": "none"}, "notes_on_the_results": {"notes": ["The zone's boundary is listed only where a wave doubles the cell. The softest mode there has 79% of its kinetic energy on Ta and 17% on V, and moves the atoms mostly along c. Ta moves furthest."]}, "run_times": {"this_property": ["r²SCAN single point, 135 runs: from 12 s (7 atoms, 1,344 k-points) to 4.6 min (28 atoms, 336 k-points) on 16 vCPUs, summing to 3.6 h.", "phonopy, phonon spectrum and thermal properties from given force constants (7 atoms): 2 s on 4 vCPUs (AMD EPYC).", "phonopy, phonon density of states from given force constants (7 atoms): 2 s on 4 vCPUs (AMD EPYC).", "phonopy, phonon dispersion from given force constants (7 atoms): 1 s on 4 vCPUs (AMD EPYC).", "Together these used 57 vCPU-hours."]}}